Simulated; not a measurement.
{"formula": "HgWO4", "space_group": "C2/c", "property": "vacancy", "of": {"defect": "W vacancy", "charge": 0}, "method": {"name": "r²SCAN supercell, relaxed in a fixed cell", "program": "dft", "known_error": "In 25 pure metals the vacancy's energy was 0.3 eV from the measured one on average and up to 1.1 eV off, and five vacancies other than O's in compounds with a gap were 0.2 to 1.1 eV too low; no alloy or metallic compound was checked, and of magnetic compounds only two oxides, whose O vacancies were 0.3 and 0.9 eV too high."}, "notes": ["It is in a supercell of 72 atoms that repeats every 10.3 Å.", "In the compound the chemical potential of W is at most its element's, and wherever it is lower, the vacancy costs less by as much.", "Only the neutral defect was calculated, though in a crystal with a gap a charged one may cost less.", "The values leave out spin–orbit coupling.", "The remaining notes are on the crystal's structure and ground state.", "The gap in r²SCAN is typically 20 to 30% too narrow, by our tests."], "caution": "Some of these results are doubtful; see the notes after them.", "values": {"formation_energy_with_its_atom_put_in_its_element_eV": 12.35, "the_same_with_no_atom_moved_eV": 18.18, "element_as": "bcc W (space group Im-3m)", "change_of_net_moment_muB": 2.0}, "structure": {"cell": {"a": 11.376, "b": 6.074, "c": 5.146, "beta": 112.59}, "sites": [["Hg", "4c", 0.25, 0.25, 0], ["W", "4e", 0, 0.1879, 0.25], ["O", "8f", 0.0962, 0.0918, 0.0301], ["O", "8f", 0.1152, 0.3649, 0.4734]], "relaxed_in": "r²SCAN", "starting_structure": "a measured one from the Crystallography Open Database"}, "ground_state": {"method": "r²SCAN", "program": "dft", "energy_above_hull_meV_per_atom": 0, "magnetic_order": "none"}, "notes_on_the_results": {"notes": ["Those differ slightly, which adds to the error of any difference between the runs, and can by itself fail a check.", "Relaxing moves the nearest atoms: 4 O by between 0.34 Å inwards and 0.06 Å outwards. That counts only the distance from the site, and the whole move is up to 1.16 Å. The distances that shorten by 0.4 Å or more, to under 3.6 Å, are 1 O–W from 2.23 to 1.82 Å, 1 O–O from 2.74 to 1.20 Å, 1 O–O from 2.80 to 1.42 Å, 1 Hg–W from 3.74 to 3.33 Å, 1 Hg–O from 3.41 to 2.51 Å, 1 O–W from 3.78 to 3.12 Å and 8 more, which may include new bonds. Further out, 2 O move by 1.2 to 1.4 Å.", "The crystal's gap in r²SCAN is 2.72 eV, and the vacancy leaves 4.0 electrons in it, about 0.8 eV above the valence band.", "A learned potential (PET-OMat) gave DFT its first guess. It also pushed the atoms around this vacancy to look for other minima, and the lowest that it reached in that way led DFT to the same energy as another starting structure. Nine further starting structures for DFT had a new bond or two between the vacancy's anions, or one anion moved into the empty site. One of the first kind gave the lowest form. Also relaxed: the same site from its first guess, 0.24 eV higher (its largest move is O's 1.22 Å and its shortest new contact is O–O at 1.21 Å); the same site from a starting structure with bonded anions, 0.52 eV higher (its largest move is O's 0.97 Å and its shortest new contact is O–O at 1.20 Å); the same site from a starting structure with an anion in the empty site, 0.74 eV higher (its largest move is O's 2.72 Å and its shortest new contact is O–O at 1.26 Å); the same site from a starting structure with an anion in the empty site, 0.94 eV higher; the same site from a starting structure with bonded anions, 0.98 eV higher; the same site from a starting structure with bonded anions, 4.28 eV higher; the same site from a starting structure with bonded anions, 5.68 eV higher."]}, "run_times": {"this_property": ["The learned potential PET-OMat, relaxations of a supercell with a vacancy (71 atoms, 1 defect position): 2.0 min on 16 vCPUs (Intel Xeon).", "r²SCAN relaxation in a fixed cell, 17 runs (5 k-points): from 33 s (72 atoms, 10 steps) to 3.8 min (71 atoms, spin-polarised, 25 steps) on 16 vCPUs (AMD EPYC), summing to 24 min.", "r²SCAN single point, 26 runs (71 atoms, spin-polarised): from 23 s (5 k-points) to 1.7 min (3×3×3 k-mesh) on 16 vCPUs (AMD EPYC), summing to 14 min.", "r²SCAN single point, 3 runs: from 6 s (12 atoms, 30 k-points) to 49 s (71 atoms, 5 k-points) on 4 vCPUs (AMD EPYC), summing to 66 s.", "r²SCAN single point, 2 runs (71 atoms, 5 k-points, spin-polarised): 70 to 89 s each on 16 vCPUs (AMD EPYC).", "Together these used 11 vCPU-hours.", "Its runs, timed or not, include those on the perfect crystal, but not any shared ones behind its element's energy."]}}